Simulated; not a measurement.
{"formula": "CdCr2Se4", "space_group": "Fd-3m", "property": "sound speeds, the Debye temperature, and rough estimates of the thermal conductivity", "method": {"name": "Christoffel's equation for sound, starting from the crystal as relaxed in rev-vdW-DF2", "program": "VASP 6.6.1", "run_in": "rev-vdW-DF2", "by_quantity": ["Debye temperature, longitudinal speed of sound, transverse speed of sound: rev-vdW-DF2, from the elastic constants"], "in_general": "The elastic constants, from strained cells in the ground state's own method, give the speeds and the Debye temperature. Cahill's model gives the conductivity of a glass, and Slack's formula a rough one for the crystal, with no scattering calculated and the anharmonicity guessed from Poisson's ratio. In our test on 51 measured crystals, with r²SCAN's elastic constants, Slack's was typically off by a factor of 2.6, either way. The ground state's own program gives the stresses. Our own scripts fit the elastic constants to them, and apply the published formulas."}, "values": {"longitudinal_sound_speed_of_a_polycrystal_in_km/s": 4.27, "shear_sound_speed_of_a_polycrystal_in_km/s": 2.07, "Debye_mean_of_the_sound_speeds_in_km/s": 2.31, "highest_sound_speed_in_any_direction_in_km/s": 4.5, "lowest_sound_speed_in_any_direction_in_km/s": 1.66, "acoustic_impedance_of_a_polycrystal_in_MRayl": 24.1, "Debye_temperature_from_the_elastic_constants_in_K": 244, "least_lattice_thermal_conductivity_at_300_K_by_Cahill's_model_in_W/(m_K)": 0.56, "lattice_thermal_conductivity_at_300_K_by_Slack's_formula_in_W/(m_K)": 1.2}, "structure": {"origin_choice": 2, "cell": {"a": 10.787}, "sites": [["Cd", "8a", 0.125, 0.125, 0.125], ["Cr", "16d", 0.5, 0.5, 0.5], ["Se", "32e", 0.2652, 0.2652, 0.2652]], "relaxed_in": "rev-vdW-DF2", "starting_structure": "a measured one from the Crystallography Open Database"}, "notes_on_the_results": {"notes": ["Sound, from the elastic constants by VASP's rev-vdW-DF2: in a polycrystal 4.27 km/s lengthwise and 2.07 in shear, from a bulk modulus of 70.5 GPa, a shear modulus of 24.1 GPa and a density of 5.63 g/cm³. Its acoustic impedance is 24.1 MRayl.", "The three waves' speeds in km/s are 4.02, 2.40 and 2.40 along a. Over all directions they range from 1.66 to 4.50.", "Debye temperature: 244 K, from a mean speed of 2.31 km/s, which is over the single crystal's directions and weights the slowest waves most.", "Cahill's model gives 0.56 W/(m K) at 300 K for the conductivity that its lattice would have as a glass, which is roughly the least that it could have.", "Slack's formula gives 1.2 W/(m K) at 300 K, for 14 atoms in the primitive cell and a Grüneisen parameter of 2.10, which is only guessed from Poisson's ratio, 0.35. No scattering of phonons was calculated."]}, "run_times": {"this_calculation": ["The learned potential PET-OMat, finite-difference Hessian to precondition DFT's relaxation, 3 runs (14 atoms): 9 to 11 s each on 4 vCPUs (AMD EPYC), summing to 30 s.", "VASP, rev-vdW-DF2 relaxation in a fixed cell for the elastic constants, 3 runs (14 atoms, 8×8×8 k-mesh, spin-polarised): from 9.5 min (2 steps) to 38 min (3 steps) on 16 vCPUs (AMD EPYC), summing to 84 min.", "Together these used 22 vCPU-hours."]}}